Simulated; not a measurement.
{"formula": "TlZrF5", "space_group": "P2_1/c", "property": "elastic stiffness", "method": {"name": "r²SCAN, from the stresses under strains of about 1% with the atoms relaxed, at 0 K", "program": "dft", "known_error": "In our tests of r²SCAN on semiconductors and insulators without moments, the bulk modulus was typically 6% from the measured one (167 crystals), and the shear modulus 4%, mostly too high (57)."}, "notes": ["The constants are the independent ones, in Voigt's notation, with x along a and y in the plane of a and b.", "The first three moduli are a polycrystal's, as Hill's means of Reuss's and Voigt's bounds, and they give the sound speeds and the Debye temperature. The hydrostatic bulk modulus is a single crystal's, in the limit of zero pressure. The minimum conductivity is Cahill's estimate of what vibrations alone would carry in the same solid fully disordered, at high temperature, and isn't the crystal's.", "An elastically stable crystal can still have unstable vibrations.", "The values leave out spin–orbit coupling.", "The remaining notes are on the crystal's structure and ground state.", "The gap of a halide in r²SCAN is typically 25 to 35% too narrow, by our tests.", "With spin–orbit coupling a gap in r²SCAN is usually too narrow, so it needn't be nearer the real one than the gap without."], "caution": "Some of these results are doubtful; see the notes after them.", "structure": {"cell": {"a": 7.311, "b": 7.959, "c": 7.954, "beta": 114.89}, "sites": [["Tl", "4e", 0.0652, 0.0404, 0.3016], ["Zr", "4e", 0.4882, 0.6623, 0.66], ["F", "4e", 0.1955, 0.7073, 0.5974], ["F", "4e", 0.2195, 0.2081, 0.6687], ["F", "4e", 0.3219, 0.0079, 0.9353], ["F", "4e", 0.4811, 0.7106, 0.9314], ["F", "4e", 0.4943, 0.5647, 0.2083]], "relaxed_in": "r²SCAN", "starting_structure": "a measured one from the Crystallography Open Database"}, "values": {"bulk_modulus_GPa": 49.7, "shear_modulus_GPa": 18.8, "young_modulus_GPa": 50.0, "poisson_ratio": 0.33, "elastically_stable": true, "elastic_constants_GPa": {"C11": 52.5, "C12": 25.4, "C13": 44.9, "C22": 114, "C23": 39.5, "C33": 95.9, "C44": 48.5, "C55": 20.6, "C66": 17.8, "C15": 2.9, "C25": -11.0, "C35": -23.1, "C46": -22.8}, "density_g_per_cm3": 6.18, "hydrostatic_bulk_modulus_GPa": 45.8, "bulk_modulus_bounds_GPa": [45.8, 53.6], "shear_modulus_bounds_GPa": [9.9, 27.6], "universal_anisotropy_index": 9.0, "bulk_over_shear_modulus": 2.65, "young_moduli_along_x_y_z_GPa": [18.3, 94.1, 25.4], "linear_compressibilities_along_x_y_z_per_TPa": [14.3, 5.06, 2.52], "longitudinal_sound_speed_km_per_s": 3.48, "transverse_sound_speed_km_per_s": 1.74, "mean_sound_speed_km_per_s": 1.95, "debye_temperature_K": 236, "minimum_lattice_thermal_conductivity_W_per_m_K": 0.64}, "measured": ["Measured: density 6.12 g/cm³ (single crystal)."], "ground_state": {"method": "r²SCAN", "program": "dft", "energy_above_hull_meV_per_atom": 0, "magnetic_order": "none"}, "notes_on_the_results": {"notes": ["The crystal is so anisotropic that its polycrystal's shear modulus, and what follows from that, is only a rough guide."]}, "run_times": {"this_property": ["r²SCAN relaxation in a fixed cell for the elastic constants, 9 runs (28 atoms, 48 k-points): from 9 s (1 step) to 37 s (6 steps) on 16 vCPUs (AMD EPYC), summing to 4.2 min."]}}